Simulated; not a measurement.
{"formula": "Tm5In3", "space_group": "P6_3/mcm", "property": "Bader charges", "method": {"name": "r²SCAN, with Bader's analysis of the density", "program": "our DFT code", "known_error": "In our tests on ten compounds of lanthanides with 4f in the core, our DFT code's charge on the lanthanide was 0.03 to 0.08 e higher than VASP's, and no other element's differed by more."}, "notes": ["Sites are numbered by element in the order of the structure's list, and are given only where an element's atoms differ by 0.05 e or more.", "A Bader charge is not an oxidation state: in a salt it's usually smaller, and in an alloy it also counts how the atoms share the space.", "Our own script averages the atoms' charges, and gives any maximum of the density on a bond between two like atoms of a non-metal or metalloid to those atoms.", "Electrons between the atoms, as in an electride, count as an atom's unless the density has a maximum there.", "The remaining notes are on the crystal's structure and ground state.", "A real form can lie above another if it is made at high pressure or temperature. DFT can also misrank two forms, as r²SCAN puts rutile above anatase, and hcp Co above bcc.", "Tm is calculated as trivalent, with its 4f electrons held in the core, so their moment and levels are left out. Its PAW file is pslibrary's, regenerated with an added f projector that was set by agreement with VASP."], "values": {"mean_charges_e": {"Tm": 1.22, "In": -2.03}, "charges_of_unlike_sites_e": {"Tm1": 1.32, "Tm2": 1.15}, "mean_basin_volumes_Å3": {"Tm": 21.2, "In": 38.3}}, "structure": {"cell": {"a": 8.89, "c": 6.449}, "sites": [["Tm", "4d", "1/3", "2/3", 0], ["Tm", "6g", 0.2374, 0, 0.25], ["In", "6g", 0.5987, 0, 0.25]], "relaxed_in": "r²SCAN", "starting_structure": "a calculated one from the Materials Project"}, "ground_state": {"method": "r²SCAN", "program": "our DFT code", "energy_above_hull_meV_per_atom": 14, "magnetic_order_without_4f_moments": "none"}, "notes_on_the_results": {"notes": ["The remaining notes are on the crystal's structure and ground state.", "Another structure of this formula, one built by analogy with a form of Ho₅In₃, in space group I4/mcm, lies 12 meV per atom below the crystal."]}, "run_times": {"this_property": ["Our DFT code, r²SCAN single point with Bader charges (16 atoms, 288 k-points): 20 s on 16 vCPUs (AMD EPYC)."]}}